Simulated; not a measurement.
{"series": "Ions by the loss of Me from InMe₃₋ₙ(OMe)ₙ, in the gas", "what_changes": "the number of Me ligands that OMe replaces, n", "about": "These values are gathered from the members' own records, and the series may have further members that aren't given here. A pair of members is compared in the methods that have both. The methods disagree on it if two put it in opposite orders, each by more than any stated margin, and it's otherwise too close to tell if one is within that margin. Signs are counted likewise. A percentage is null where the mean size is within the margin. Agreement between methods doesn't show that they're right.", "quantities": [{"quantity": "the threshold at 0 K of dissociative attachment, with the electron on what is lost, in eV", "methods_and_checks": ["A threshold is the least energy that an electron has to bring for the parts at rest, with no barrier or resonance calculated, and a negative one means that the step gives out energy. Single points in PySCF, in a triple-zeta basis with diffuse functions (quadruple zeta for CCSD(T)), on ωB97X-D3(BJ) structures, with a shared spin–orbit shift and, unless the value is vertical, zero-point energy. A member may never have been made. Each ion has the lowest form that any start reached. Other isomers weren't searched for, and may lie lower. Thresholds of attachment aren't checked against measurements."], "members": [{"member": "e⁻ + InMe3 → InMe2 + CH3⁻", "ωB97M-V": 2.68, "PBE0-D3(BJ)": 2.67, "r²SCAN-D4": 2.55, "B2GP-PLYP-D3(BJ)": 2.67, "CCSD(T)": 2.66}, {"member": "e⁻ + InMe2(OMe) → InMe(OMe) + CH3⁻", "ωB97M-V": 2.62, "PBE0-D3(BJ)": 2.6, "r²SCAN-D4": 2.46, "B2GP-PLYP-D3(BJ)": 2.59, "CCSD(T)": 2.6}, {"member": "e⁻ + InMe(OMe)2 → In(OMe)2 + CH3⁻", "ωB97M-V": 2.6, "PBE0-D3(BJ)": 2.55, "r²SCAN-D4": 2.38, "B2GP-PLYP-D3(BJ)": 2.58, "CCSD(T)": 2.61}], "agreement": {"margin": 0.05, "all methods": {"on_each_member's_sign": {"agree": 3, "disagree": 0}, "on_each_pair's_order": {"agree": 1, "disagree": 0, "too_close_to_tell": 2}}, "PBE0-D3(BJ) against ωB97M-V": {"on_each_member's_sign": {"agree": 3, "disagree": 0}, "on_each_pair's_order": {"agree": 2, "disagree": 0, "too_close_to_tell": 1}, "mean_difference": -0.0267, "mean_absolute_difference_as_percent_of_the_mean_size": 1.0, "mean_absolute_difference_in_changes_between_members_as_percent_of_their_mean_size": 50.0}, "r²SCAN-D4 against ωB97M-V": {"on_each_member's_sign": {"agree": 3, "disagree": 0}, "on_each_pair's_order": {"agree": 2, "disagree": 0, "too_close_to_tell": 1}, "mean_difference": -0.17, "mean_absolute_difference_as_percent_of_the_mean_size": 6.5, "mean_absolute_difference_in_changes_between_members_as_percent_of_their_mean_size": 112.5}, "B2GP-PLYP-D3(BJ) against ωB97M-V": {"on_each_member's_sign": {"agree": 3, "disagree": 0}, "on_each_pair's_order": {"agree": 2, "disagree": 0, "too_close_to_tell": 1}, "mean_difference": -0.02, "mean_absolute_difference_as_percent_of_the_mean_size": 0.8, "mean_absolute_difference_in_changes_between_members_as_percent_of_their_mean_size": 25.0}, "CCSD(T) against ωB97M-V": {"on_each_member's_sign": {"agree": 3, "disagree": 0}, "on_each_pair's_order": {"agree": 1, "disagree": 0, "too_close_to_tell": 2}, "mean_difference": -0.01, "mean_absolute_difference_as_percent_of_the_mean_size": 0.6, "mean_absolute_difference_in_changes_between_members_as_percent_of_their_mean_size": 37.5}}}, {"quantity": "the threshold at 0 K of dissociative ionisation, in eV", "methods_and_checks": ["A threshold is the least energy that an electron has to bring for the parts at rest, with no barrier or resonance calculated, and a negative one means that the step gives out energy. Single points in PySCF, in a triple-zeta basis with diffuse functions (quadruple zeta for CCSD(T)), on ωB97X-D3(BJ) structures, with a shared spin–orbit shift and, unless the value is vertical, zero-point energy. A member may never have been made. Each ion has the lowest form that any start reached. Other isomers weren't searched for, and may lie lower. The check that follows covers only the members that are marked as within it. On 16 measured thresholds of dissociative ionisation (of halomethanes, three hydrides and three carbonyls), ωB97M-V is off by a mean of 0.25 eV (2.1%), which passes the limit of 3% that was set beforehand, as do its trends."], "members": [{"member": "e⁻ + InMe3 → InMe2⁺ + CH3 + 2 e⁻", "ωB97M-V": 8.55, "PBE0-D3(BJ)": 8.41, "r²SCAN-D4": 8.31, "B2GP-PLYP-D3(BJ)": 8.41, "CCSD(T)": 8.57}, {"member": "e⁻ + InMe2(OMe) → InMe(OMe)⁺ + CH3 + 2 e⁻", "ωB97M-V": 9.24, "PBE0-D3(BJ)": 9.11, "r²SCAN-D4": 9.0, "B2GP-PLYP-D3(BJ)": 9.09, "CCSD(T)": 9.24}, {"member": "e⁻ + InMe(OMe)2 → In(OMe)2⁺ + CH3 + 2 e⁻", "ωB97M-V": 10.08, "PBE0-D3(BJ)": 9.93, "r²SCAN-D4": 9.76, "B2GP-PLYP-D3(BJ)": 9.91, "CCSD(T)": 10.06}], "agreement": {"margin": 0.05, "all methods": {"on_each_member's_sign": {"agree": 3, "disagree": 0}, "on_each_pair's_order": {"agree": 3, "disagree": 0}}, "PBE0-D3(BJ) against ωB97M-V": {"on_each_member's_sign": {"agree": 3, "disagree": 0}, "on_each_pair's_order": {"agree": 3, "disagree": 0}, "mean_difference": -0.14, "mean_absolute_difference_as_percent_of_the_mean_size": 1.5, "mean_absolute_difference_in_changes_between_members_as_percent_of_their_mean_size": 1.3}, "r²SCAN-D4 against ωB97M-V": {"on_each_member's_sign": {"agree": 3, "disagree": 0}, "on_each_pair's_order": {"agree": 3, "disagree": 0}, "mean_difference": -0.267, "mean_absolute_difference_as_percent_of_the_mean_size": 2.9, "mean_absolute_difference_in_changes_between_members_as_percent_of_their_mean_size": 5.2}, "B2GP-PLYP-D3(BJ) against ωB97M-V": {"on_each_member's_sign": {"agree": 3, "disagree": 0}, "on_each_pair's_order": {"agree": 3, "disagree": 0}, "mean_difference": -0.153, "mean_absolute_difference_as_percent_of_the_mean_size": 1.7, "mean_absolute_difference_in_changes_between_members_as_percent_of_their_mean_size": 2.0}, "CCSD(T) against ωB97M-V": {"on_each_member's_sign": {"agree": 3, "disagree": 0}, "on_each_pair's_order": {"agree": 3, "disagree": 0}, "mean_difference": 0.0, "mean_absolute_difference_as_percent_of_the_mean_size": 0.1, "mean_absolute_difference_in_changes_between_members_as_percent_of_their_mean_size": 2.6}}}, {"quantity": "the threshold at 0 K of dissociative attachment, with the electron on what remains, in eV", "methods_and_checks": ["A threshold is the least energy that an electron has to bring for the parts at rest, with no barrier or resonance calculated, and a negative one means that the step gives out energy. Single points in PySCF, in a triple-zeta basis with diffuse functions (quadruple zeta for CCSD(T)), on ωB97X-D3(BJ) structures, with a shared spin–orbit shift and, unless the value is vertical, zero-point energy. A member may never have been made. Each ion has the lowest form that any start reached. Other isomers weren't searched for, and may lie lower. Thresholds of attachment aren't checked against measurements."], "members": [{"member": "e⁻ + InMe3 → InMe2⁻ + CH3", "ωB97M-V": 1.5, "PBE0-D3(BJ)": 1.44, "r²SCAN-D4": 1.25, "B2GP-PLYP-D3(BJ)": 1.39, "CCSD(T)": 1.39}, {"member": "e⁻ + InMe2(OMe) → InMe(OMe)⁻ + CH3", "ωB97M-V": 0.94, "PBE0-D3(BJ)": 0.89, "r²SCAN-D4": 0.71, "B2GP-PLYP-D3(BJ)": 0.84, "CCSD(T)": 0.86}, {"member": "e⁻ + InMe(OMe)2 → In(OMe)2⁻ + CH3", "ωB97M-V": 0.07, "PBE0-D3(BJ)": 0.03, "r²SCAN-D4": -0.17, "B2GP-PLYP-D3(BJ)": -0.02, "CCSD(T)": 0.04}], "agreement": {"margin": 0.05, "all methods": {"on_each_member's_sign": {"agree": 2, "disagree": 1}, "on_each_pair's_order": {"agree": 3, "disagree": 0}}, "PBE0-D3(BJ) against ωB97M-V": {"on_each_member's_sign": {"agree": 2, "disagree": 0, "too_close_to_tell": 1}, "on_each_pair's_order": {"agree": 3, "disagree": 0}, "mean_difference": -0.05, "mean_absolute_difference_as_percent_of_the_mean_size": 6.0, "mean_absolute_difference_in_changes_between_members_as_percent_of_their_mean_size": 1.4}, "r²SCAN-D4 against ωB97M-V": {"on_each_member's_sign": {"agree": 2, "disagree": 1}, "on_each_pair's_order": {"agree": 3, "disagree": 0}, "mean_difference": -0.24, "mean_absolute_difference_as_percent_of_the_mean_size": 28.7, "mean_absolute_difference_in_changes_between_members_as_percent_of_their_mean_size": 1.4}, "B2GP-PLYP-D3(BJ) against ωB97M-V": {"on_each_member's_sign": {"agree": 2, "disagree": 0, "too_close_to_tell": 1}, "on_each_pair's_order": {"agree": 3, "disagree": 0}, "mean_difference": -0.1, "mean_absolute_difference_as_percent_of_the_mean_size": 12.0, "mean_absolute_difference_in_changes_between_members_as_percent_of_their_mean_size": 1.4}, "CCSD(T) against ωB97M-V": {"on_each_member's_sign": {"agree": 2, "disagree": 0, "too_close_to_tell": 1}, "on_each_pair's_order": {"agree": 3, "disagree": 0}, "mean_difference": -0.0733, "mean_absolute_difference_as_percent_of_the_mean_size": 8.8, "mean_absolute_difference_in_changes_between_members_as_percent_of_their_mean_size": 5.6}}}]}